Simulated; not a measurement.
{"property": "hyperfine couplings of a paramagnetic defect, as ESR and ENDOR would see them", "host": "β-Si₃N₄", "formula": "Si3N4", "defect": "an interstitial H", "symbol": "H_i", "charge": 0, "spin_S": "1/2", "method": "Every coupling is calculated by DFT, and not measured, in the plane-wave PAW program VASP 6.6.1 (a patched build), with the tensors as in Szász, Hornos, Marsman and Gali (Phys. Rev. B 88, 075202). Each is under its method's name: the screened hybrid HSE06; DD-PBE0, an unscreened hybrid with a share of 1/ε∞ = 0.248 of exact exchange (with ε∞ from r²SCAN in our DFT code); the meta-GGA r²SCAN; or the GGA PBEsol. With less exact exchange a trapped carrier tends to spread further. The cell has 168 sites, on r²SCAN's lattice from our DFT code, with the Γ point alone, a cutoff of 400 eV and the PAW files H, N and Si_GW. The starting structure and the spin came from an earlier search over sites, shapes and spins, in r²SCAN and HSE06 in our DFT code. HSE06 relaxed it at that spin, aiming at forces under 0.05 eV/Å. Each method was then made self-consistent at that one structure and spin, from HSE06's orbitals. The contact term includes VASP's perturbative term for the core's polarisation at N, which VASP finds with a GGA's potential in every method. It leaves out the frozen core's polarisation at Si. The calculation is scalar-relativistic, with no spin–orbit coupling, and so has no g shift and no orbital term. It has no vibrations either. Nuclear spins, moments and abundances are from EasySpin's table, after Stone (IAEA INDC(NDS)-0658 and 0650).", "lab_check": "For nuclei other than transition-metal guests' own, the method passed its check against 73 measured couplings of 45 centres: HSE06's median error in a coupling's size was 7%, with 65 within 30%. DD-PBE0's was 7%, r²SCAN's 10% and PBEsol's 19%. HSE06's median error in 16 measured quadrupole couplings' sizes was 8%, and 58 of 71 centres had the point group of their source's model. Signs weren't checked, and many of the measured values were read from abstracts or from others' tables. Another 8 measured centres have no finished calculation.", "known_error": "In tests in HSE06 on a few centres, the largest coupling of the atom with the most spin changed by up to 7% in a cell twice as large (5 centres, in SiC, AlN, Si₃N₄ and HfO₂), by up to 3% with a higher cutoff and finer grids (9 centres), and by under 1% when relaxed further (10). In the first two of those tests, weaker couplings changed by up to 11% and 6%. All of those were at the Γ point. For five more centres in smaller cells of InGaZnO₄, In₂O₃ and ZnO, three of them at a mean-value point, the higher cutoff and finer grids changed none by over 4%. In narrower gaps the spin reaches further, and the errors are larger: for Se⁺ in Si, in PBEsol, 512 sites on a mesh changed the nearest Si's coupling by about 20%, and a weaker one by over a factor of two. Each PAW file was tested on a few small radicals or free ions, against all-electron X2C in PySCF in the same functional, with the coupling's operator by our own code. Each isotope below has VASP's error in a for the worst test with s-like spin, and for the worst with pure p or d spin, whose a comes from polarisation alone, where there was such a test. Those errors are percentages of the all-electron HSE06 value, and a positive one lies on the side away from zero. With p or d spin, much of r²SCAN's and PBEsol's difference from HSE06 in a is this error in the core's treatment, so b and the atoms' spins compare the functionals more fairly. The field gradients weren't tested in that way. Quadrupole couplings of B, Zn, Ga, Ge and In may be somewhat off. Searching 61 defects again, with three times the random moves, found a lower state at 7 of their 183 stable charges (4%).", "definitions": "Couplings are for H = S·A·I, with the state's whole spin S, and include the sign of the isotope's magnetic moment. The isotropic part a is the contact term. The axial part b is half of the dipolar principal value of largest size, so an axial tensor has a + 2b along its axis and a − b across it. At g = 2, 28.0 MHz splits a line by 1 mT. Vzz is the electric field gradient's principal value of largest size, and η is |Vxx − Vyy|/|Vzz|. In the methods other than HSE06, b and Vzz are from the principal values whose axes lie nearest to HSE06's. An atom's spin is the net spin, in electrons, of all the space that is nearer to it than to any other atom, so a vacancy's is shared among its neighbours. The parts by angular momentum are those within its PAW sphere, which misses much of a diffuse orbital and can take in some of a neighbour's. Places are in Å from the defect's middle. They and the axes are in the Cartesian frame of the primitive cell below. A small v is a vacancy.", "notes": ["In the search this charge was never the lowest, at any Fermi level in the gap, so it would be seen only out of equilibrium, as after light or irradiation.", "A list of an atom's neighbours stops at twelve, so more can lie within its range of lengths."], "structure_in_HSE06": {"in_words": "One H lies between the sites, with 9 N at 2.43 to 2.82 Å and 3 Si at 2.68 to 2.69 Å.", "atoms_as_element_x_y_z_spin": ["H 0.00 0.00 0.00 0.81"]}, "spin_on_all_atoms_by_element": {"HSE06": {"H": 0.81, "N": 0.19, "Si": 0.0}, "DD-PBE0": {"H": 0.81, "N": 0.19, "Si": 0.0}, "r²SCAN": {"H": 0.79, "N": 0.21, "Si": 0.0}, "PBEsol": {"H": 0.77, "N": 0.22, "Si": 0.01}}, "isotopes": {"¹H": {"I": "1/2", "γ/2π_MHz/T": 42.577, "natural_abundance_percent": 99.9885, "tests_on_radicals": {"with s-like spin": {"all_electron_a_in_HSE06_MHz": 1440, "VASP's_error_percent": {"HSE06": 0, "r²SCAN": 1, "PBEsol": 0}}}}, "¹⁴N": {"I": "1", "γ/2π_MHz/T": 3.078, "Q_barn": 0.02044, "natural_abundance_percent": 99.632, "tests_on_radicals": {"with s-like spin": {"all_electron_a_in_HSE06_MHz": 127, "VASP's_error_percent": {"HSE06": 2, "r²SCAN": 13, "PBEsol": 5}}, "with pure p spin": {"all_electron_a_in_HSE06_MHz": 26.2, "VASP's_error_percent": {"HSE06": 6, "r²SCAN": 67, "PBEsol": 22}}, "VASP's_error_in_b_in_HSE06_percent": 3}}, "²⁹Si": {"I": "1/2", "γ/2π_MHz/T": -8.465, "natural_abundance_percent": 4.6832, "tests_on_radicals": {"with s-like spin": {"all_electron_a_in_HSE06_MHz": -416, "VASP's_error_percent": {"HSE06": 1, "r²SCAN": -5, "PBEsol": 2}}, "with pure p spin": {"all_electron_a_in_HSE06_MHz": -145, "VASP's_error_percent": {"HSE06": 3, "r²SCAN": -15, "PBEsol": 8}}, "VASP's_error_in_b_in_HSE06_percent": -1}}}, "about_the_shells": "No symmetry was imposed on the runs. The approximate point group has those of the crystal's operations that keep the nearby atoms within 0.07 Å (0.2 Å in a flexible network, if its bonds match), and the main spins and their couplings within 15%, in HSE06 or on a mesh if one was run. Spins and tensors are averaged over it, since the supercell and its k-point often have less symmetry than the defect. Where they split like nuclei by more than that, the group found is too low. A shell is the nuclei of one element that lie about as far from the defect's middle and whose principal values match within about 5% of the largest, by symmetry or by chance. Its values are their mean, and its place, neighbours and axis are those of one of them. Only the defect's own atoms, those with the most spin and the most strongly coupled are given, and none that lies nearly as close to the defect's image in the next cell. The values are for one frozen structure, whose spin can be gathered on fewer atoms than ESR finds. A real centre that hops or tunnels between like distortions shows their average, and one on another of the host's sites may differ.", "approximate_point_group": "C3h", "shells": [{"nucleus": "¹H", "count": 1, "role": "the defect's own and the one with the most spin in HSE06", "place_Å": "0.00 0.00 0.00", "neighbours": "3 N at 2.43 to 2.44 Å and 3 Si at 2.68 to 2.69 Å", "spin_on_each_atom": {"HSE06": 0.813, "DD-PBE0": 0.812, "r²SCAN": 0.793, "PBEsol": 0.765}, "spin_in_its_sphere_in_HSE06": {"s": 0.368}, "isotropic_a_MHz": {"HSE06": 1375, "DD-PBE0": 1375, "r²SCAN": 1374, "PBEsol": 1251}, "axial_b_MHz": {"HSE06": 1.2, "DD-PBE0": 1.2, "r²SCAN": 1.21, "PBEsol": 1.02}, "principal_values_in_HSE06_MHz": [1378, 1374, 1374]}, {"nucleus": "¹⁴N", "count": 3, "place_Å": "2.43 -0.21 0.00", "from_the_nearest_atom_with_the_most_spin_Å": 2.44, "neighbours": "3 Si at 1.74 Å", "spin_on_each_atom": {"HSE06": 0.042, "DD-PBE0": 0.043, "r²SCAN": 0.047, "PBEsol": 0.049}, "spin_in_its_sphere_in_HSE06": {"s": 0.002, "p": 0.03}, "isotropic_a_MHz": {"HSE06": 5.01, "DD-PBE0": 4.97, "r²SCAN": 6.28, "PBEsol": 4.04}, "core's_part_of_a_in_HSE06_MHz": -2.41, "axial_b_MHz": {"HSE06": 2.66, "DD-PBE0": 2.67, "r²SCAN": 3.0, "PBEsol": 2.85}, "principal_values_in_HSE06_MHz": [10.3, 2.36, 2.34], "axis_of_b_in_HSE06": "1.00 -0.05 0.00", "quadrupole_coupling_eQVzz/h_MHz": {"HSE06": -2.31, "DD-PBE0": -2.32, "r²SCAN": -2.25, "PBEsol": -2.11}, "η_in_HSE06": 0.08}, {"nucleus": "²⁹Si", "count": 3, "place_Å": "-2.42 1.15 0.00", "from_the_nearest_atom_with_the_most_spin_Å": 2.68, "neighbours": "4 N at 1.73 to 1.74 Å", "spin_on_each_atom": {"HSE06": -0.001, "DD-PBE0": -0.001, "r²SCAN": -0.001, "PBEsol": 0.0}, "spin_in_its_sphere_in_HSE06": {"p": -0.001, "d": -0.001}, "isotropic_a_MHz": {"HSE06": -2.45, "DD-PBE0": -2.48, "r²SCAN": -3.0, "PBEsol": -2.38}, "axial_b_MHz": {"HSE06": -0.49, "DD-PBE0": -0.49, "r²SCAN": -0.49, "PBEsol": -0.51}, "principal_values_in_HSE06_MHz": [-3.42, -2.03, -1.89], "axis_of_b_in_HSE06": "0.96 -0.26 0.00"}, {"nucleus": "¹⁴N", "count": 6, "place_Å": "-2.39 0.20 1.45", "from_the_nearest_atom_with_the_most_spin_Å": 2.8, "neighbours": "3 Si at 1.74 Å", "spin_on_each_atom": {"HSE06": 0.008, "DD-PBE0": 0.008, "r²SCAN": 0.009, "PBEsol": 0.01}, "spin_in_its_sphere_in_HSE06": {"p": 0.006}, "isotropic_a_MHz": {"HSE06": 0.2, "DD-PBE0": 0.2, "r²SCAN": 0.36, "PBEsol": 0.05}, "core's_part_of_a_in_HSE06_MHz": -0.47, "axial_b_MHz": {"HSE06": 0.65, "DD-PBE0": 0.65, "r²SCAN": 0.71, "PBEsol": 0.65}, "principal_values_in_HSE06_MHz": [1.5, -0.47, -0.42], "axis_of_b_in_HSE06": "0.96 0.03 -0.29", "quadrupole_coupling_eQVzz/h_MHz": {"HSE06": -2.36, "DD-PBE0": -2.36, "r²SCAN": -2.3, "PBEsol": -2.2}, "η_in_HSE06": 0.07}, {"nucleus": "²⁹Si", "count": 6, "place_Å": "2.43 -1.16 1.45", "from_the_nearest_atom_with_the_most_spin_Å": 3.06, "neighbours": "4 N at 1.73 to 1.74 Å", "spin_on_each_atom": {"HSE06": 0.0, "DD-PBE0": 0.0, "r²SCAN": 0.0, "PBEsol": 0.001}, "isotropic_a_MHz": {"HSE06": -0.23, "DD-PBE0": -0.24, "r²SCAN": -0.07, "PBEsol": -0.33}, "axial_b_MHz": {"HSE06": -0.6, "DD-PBE0": -0.61, "r²SCAN": -0.64, "PBEsol": -0.63}, "principal_values_in_HSE06_MHz": [-1.44, 0.43, 0.32], "axis_of_b_in_HSE06": "0.87 -0.19 0.45"}, {"nucleus": "²⁹Si", "count": 6, "place_Å": "0.22 -2.68 -2.91", "from_the_nearest_atom_with_the_most_spin_Å": 3.96, "neighbours": "4 N at 1.73 to 1.74 Å", "spin_on_each_atom": {"HSE06": 0.0, "DD-PBE0": 0.0, "r²SCAN": 0.0, "PBEsol": 0.0}, "isotropic_a_MHz": {"HSE06": 0.44, "DD-PBE0": 0.44, "r²SCAN": 0.6, "PBEsol": 0.39}, "axial_b_MHz": {"HSE06": -0.21, "DD-PBE0": -0.21, "r²SCAN": -0.21, "PBEsol": -0.21}, "principal_values_in_HSE06_MHz": [0.68, 0.63, 0.01], "axis_of_b_in_HSE06": "-0.11 0.68 0.73"}], "agreement_between_methods": {"about": "Each is against HSE06. The overlap is 1 − Σ|s − s′|/Σ(|s| + |s′|) over all atoms, and is 1 where their spins are the same. The counts and the mean are over the shells above that have a principal value of 5 MHz or more in HSE06, and the mean is of the changes' sizes, in the principal value whose axis lies nearest to that of HSE06's largest. DD-PBE0 has nearly HSE06's share of exact exchange in this host, so their agreement is little test.", "DD-PBE0": {"overlap_of_the_atoms'_spins": 1.0, "shells_with_the_same_sign_of_a": "2 of 2", "same_strongest_shell": true, "mean_change_in_the_largest_principal_value_percent": 0}, "r²SCAN": {"overlap_of_the_atoms'_spins": 0.98, "shells_with_the_same_sign_of_a": "2 of 2", "same_strongest_shell": true, "mean_change_in_the_largest_principal_value_percent": 9}, "PBEsol": {"overlap_of_the_atoms'_spins": 0.95, "shells_with_the_same_sign_of_a": "2 of 2", "same_strongest_shell": true, "mean_change_in_the_largest_principal_value_percent": 7}}, "host_crystal": {"space_group": "P6_3/m", "primitive_cell_Å": ["0.0000 0.0000 -2.9061", "3.8027 -6.5865 0.0000", "-7.6055 0.0000 0.0000"], "supercell_matrix": [[0, 2, 1], [0, 1, -1], [-4, -1, 0]], "nearest_image_Å": 13.2}, "run_times": ["a rough start in PBEsol or PBEsol+U, an HSE06 relaxation, and the couplings in HSE06 and then in the three other methods, in VASP (169 atoms): 2,647 s on 16 vCPUs (AMD EPYC)."]}